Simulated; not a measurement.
{"formula": "Tm2Pt", "space_group": "Pnma", "property": "electric field gradients and quadrupole couplings", "method": {"name": "r²SCAN", "program": "our DFT code", "known_error": "These runs use's own PAW data, which differ from the ground state's."}, "notes": ["The gradients are for atoms at rest. Vzz is the tensor's principal value of largest size. A site's number counts its element's sites in the structure's order.", "Spin–orbit coupling is left out, which can move the gradients at and beside Pt. In our tests it moved some heavy elements' by next to nothing, and Bi's in Bi₂Se₃ by over half.", "We haven't compared a gradient at Pt with measurement, so the known error doesn't cover it.", "In our tests on five metals of lanthanides with 4f in the core, each relaxed in both codes, our DFT code's and VASP's gradients at atoms other than the lanthanide and Pt differed by up to a quarter, and small ones and their asymmetries by more.", "The remaining notes are on the crystal's structure and ground state.", "Tm is calculated as trivalent, with its 4f electrons held in the core, so their moment and levels are left out. Its PAW file is pslibrary's, regenerated with an added f projector that was set by agreement with VASP.", "The ground state's values with spin–orbit coupling are our DFT code's without it, plus the changes that VASP finds in r²SCAN, since our DFT code can't add it with our PAW files that hold 4f electrons in the core."], "caution": "Some of these results are doubtful; see the notes after them.", "structure": {"cell": {"a": 6.999, "b": 4.696, "c": 8.61}, "sites": [["Tm", "4c", 0.0095, 0.25, 0.1671], ["Tm", "4c", 0.1437, 0.25, 0.5804], ["Pt", "4c", 0.2411, 0.25, 0.9067]], "relaxed_in": "r²SCAN", "starting_structure": "a calculated one from the Materials Project"}, "values": {"sites": {"Tm1": {"Vzz_1e21_V_per_m2": null}, "Tm2": {"Vzz_1e21_V_per_m2": null}, "Pt": {"Vzz_1e21_V_per_m2": 16.1, "asymmetry": 0.55, "Vzz_axis": "at 26° to its shortest bond (to Tm)"}}}, "ground_state": {"method": "r²SCAN", "program": "our DFT code", "energy_above_hull_meV_per_atom": null, "magnetic_order_without_4f_moments": "none"}, "notes_on_the_results": {"notes": ["In 10²¹ V/m², Vzz comes out as +5.3 (asymmetry 0.38) at Tm1 and −7.25 (asymmetry 0.48) at Tm2. That isn't given as a value, since the 4f electrons are frozen as a round shell, which leaves out their own gradient.", "By Löwdin's projections in our DFT code, Pt's d orbitals hold 8.92 electrons, and dxy + dx²−y² − (dxz + dyz)/2 − dz² is −0.01, with z along the axis of Vzz. These counts move charge from anions to cations, so they compare only between sites with like neighbours, and to about 0.03 electron. A positive imbalance makes Vzz more positive, but uneven p orbitals, which aren't counted, often outweigh it.", "The gradient at Pt is what is left of large parts that cancel.", "The remaining notes are on the crystal's structure and ground state.", "We don't give the energy above the hull, which is in doubt."]}, "run_times": {"this_property": ["Our DFT code, r²SCAN single point with electric field gradients (12 atoms, 660 k-points): 92 s on 4 vCPUs (Intel Xeon).", "Our DFT code, r²SCAN single point with electric field gradients on a coarser k-mesh as a check (12 atoms, 320 k-points): 67 s on 4 vCPUs (Intel Xeon).", "Our DFT code, r²SCAN single point (12 atoms, 320 k-points): 16 s on 16 vCPUs (AMD EPYC).", "Together these used 15 vCPU-minutes."]}}